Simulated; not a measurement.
{"formula": "Sr2CuF6", "space_group": "Pba2", "property": "relaxed structure and formation energy", "method": {"name": "r²SCAN", "program": "dft", "known_error": "On oxides and halides in our tests, it missed measured formation enthalpies by 0.07 eV per atom and volumes by 1% on average. Its competing phases and elements may have used any of our builds. Put on one zero, their energies agreed within 0.13 meV per atom in nine of ten, but about one magnetic run in fifty ended in another state."}, "notes": ["The hull is built from a list of measured and predicted phases of these elements, in the same method. Most of those were relaxed by a learned potential and then loosely by DFT, which in a few left the potential's cell as it was.", "In our tests the cohesive energies of 22 transition metals missed by 0.4 eV per atom on average, and a compound carries its elements' errors in proportion.", "A label such as Sr1 counts that element's sites, in the structure's order.", "The formation energy is relative to fcc Sr (ferromagnetic in r²SCAN, unlike the real metal; the moments lower that metal by about 8 meV per Sr atom), fcc Cu and F₂ molecules.", "r²SCAN can choose the wrong magnetic order, or give one to a crystal that really has none."], "caution": "Some of these results are doubtful; see the notes after them.", "structure": {"cell": {"a": 5.654, "b": 5.812, "c": 16.415}, "sites": [["Sr", "2a", 0, 0, 0], ["Sr", "2a", 0, 0, 0.3224], ["Sr", "2b", 0, 0.5, 0.4985], ["Sr", "2b", 0, 0.5, 0.8239], ["Cu", "2a", 0, 0, 0.6612], ["Cu", "2b", 0, 0.5, 0.1612], ["F", "4c", 0.1506, 0.187, 0.5812], ["F", "4c", 0.1512, 0.8135, 0.7413], ["F", "4c", 0.1651, 0.3324, 0.2416], ["F", "4c", 0.1656, 0.3327, 0.0808], ["F", "4c", 0.2426, 0.7485, 0.4105], ["F", "4c", 0.2489, 0.2444, 0.9119]], "relaxed_in": "r²SCAN", "before_relaxation": {"source": "a calculated one from the Alexandria database", "space_group": "P-4b2", "cell": {"a": 5.808, "c": 16.574}, "sites": [["Sr", "4e", 0, 0, 0.3386], ["Sr", "4f", 0, 0.5, 0.1624], ["Cu", "2a", 0, 0, 0], ["Cu", "2d", 0, 0.5, 0.5], ["F", "8i", 0.1659, 0.3337, 0.4188], ["F", "8i", 0.1719, 0.1726, 0.0805], ["F", "8i", 0.2422, 0.75, 0.2503]]}}, "values": {"formation_energy_eV_per_atom": -3.41, "energy_above_hull_meV_per_atom": 40, "cohesive_energy_eV_per_atom": 4.83, "band_gap_eV": 1.27, "gap_is_direct": true, "least_direct_gap_eV": 1.27, "density_g_per_cm3": 4.34, "volume_Å3_per_atom": 14.98, "magnetic_order": "ferromagnetic", "kind_of_order_is_decided_in_this_method": false, "net_moment_μB_per_formula_unit": 1.0, "dimensions_of_bonding": 3, "is_polar": true, "nearest_neighbours_Å": {"Cu–F": 1.89, "Sr–F": 2.42}, "neighbours": {"Sr1, Sr2, Sr3 and Sr4": "8 F at 2.42 to 2.63 Å", "Cu1 and Cu2": "4 F at 1.89 to 1.91 Å [CuF₄, with angles of 89 to 180°]", "F1, F2, F3 and F4": "1 Cu at 1.89 to 1.91 Å and 2 Sr at 2.42 to 2.63 Å", "F5 and F6": "4 Sr at 2.46 to 2.52 Å"}, "shortest_distances_of_other_pairs_Å": {"Sr–Cu": 3.87}, "lowest_mixture_of_other_formulas": [{"formula": "SrCuF4", "space_group": "I4/mcm", "share_of_atoms": 0.667, "formation_energy_eV_per_atom": -3.055, "structure_is_from": "the Materials Project"}, {"formula": "SrF2", "space_group": "Fm-3m", "share_of_atoms": 0.333, "formation_energy_eV_per_atom": -4.24, "structure_is_from": "the Materials Project"}], "energy_above_that_mixture_meV_per_atom": 40}, "measured": ["Measured on Sr2CuF6 (P-4b2): density 4.29 g/cm³ (powder, direct density measurement).", "Measured on Sr2CuF6 (Cmce): volume 14.88 Å³/atom (diffraction)."], "notes_on_the_results": {"notes": ["A learned potential took the relaxation's first steps, and DFT finished it. Its relaxation looked for no distortion of lower symmetry, except any that an order of spins or orbitals brings. A separate calculation of its harmonic phonons, in the same method, gave an imaginary mode. That may mean that the crystal would distort at 0 K, but in a metal or a magnet it can also be only an error of that calculation. These values are for the structure as given.", "The crystal's relaxation began in space group P-4b2 with 36 atoms in the primitive cell, and didn't keep that symmetry.", "Through its 8 F, each Sr shares edges with 8 Sr, and corners with 4 Cu. Through its 4 F, each Cu shares corners with 8 Sr.", "Another structure of this formula, a measured one (COD 1534087) in space group Cmce, lies 38 meV per atom below the crystal. That structure has a formation energy of −3.448 eV per atom and 14.9 Å³ per atom, and is listed with 18 atoms in its primitive cell. On its own mesh of k-points, that structure's gap is 2.6 eV in r²SCAN (a full calculation may find another magnetic order, and a gap that differs by about 1 eV).", "The magnetic order is undecided, since the lowest states are too close to rank with confidence.", "The band gap is direct, at Γ. Both edges of the gap belong to the minority spin.", "Without a U, the gap in r²SCAN of a compound with moments on an open d shell can be several times too narrow."]}, "run_times": {"relaxation_and_ground_state": ["The learned potential PET-MAD, first guess at the structure, which DFT may not use (36 atoms): 15 s on 4 vCPUs (AMD EPYC).", "r²SCAN single point (36 atoms, 16 k-points, spin-polarised): 2.5 min on 4 vCPUs (AMD EPYC).", "r²SCAN single point, 9 runs (spin-polarised): from 33 s (36 atoms, 50 k-points, light settings) to 5.1 min (72 atoms, 32 k-points, light settings) on 16 vCPUs, summing to 20 min.", "r²SCAN relaxation (36 atoms, 100 k-points, spin-polarised, 6 steps): 4.6 min on 16 vCPUs (AMD EPYC).", "r²SCAN single point (36 atoms, 50 k-points, light settings): 52 s on 4 vCPUs (Intel Xeon).", "r²SCAN single point, 21 runs (spin-polarised): from 17 s (36 atoms, 32 k-points, light settings) to 3.0 min (72 atoms, 32 k-points, light settings) on 16 vCPUs, summing to 29 min.", "r²SCAN relaxation, 7 runs (spin-polarised): from 54 s (36 atoms, 32 k-points, 9 steps) to 4.6 min (72 atoms, 50 k-points, 2 steps) on 16 vCPUs, summing to 19 min.", "r²SCAN single point with band energies, 2 runs (36 atoms, 80 k-points, spin-polarised): 32 s (bands at 5 k-points) and 51 s (bands at 48 k-points) on 16 vCPUs (AMD EPYC).", "Together these used 20 vCPU-hours."]}}